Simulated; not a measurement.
{"formula": "Zr2CoNi", "space_group": "P-1", "property": "relaxed structure and formation energy", "method": {"name": "r²SCAN", "program": "dft", "known_error": "On magnetic metals in our tests, it missed measured formation enthalpies by 0.08 eV per atom and volumes by 2% on average. Its competing phases and elements may have used any of our builds. Put on one zero, their energies agreed within 0.13 meV per atom in nine of ten, but about one magnetic run in fifty ended in another state."}, "notes": ["The hull is built from a list of measured and predicted phases of these elements, in the same method. Most of those were relaxed by a learned potential and then loosely by DFT, which in a few left the potential's cell as it was.", "In our tests the cohesive energies of 22 transition metals missed by 0.4 eV per atom on average, and a compound carries its elements' errors in proportion.", "The states at the Fermi level are averaged over about 0.1 eV.", "A label such as Zr1 counts that element's sites, in the structure's order.", "The formation energy is relative to ω-Zr (lower in r²SCAN than its usual form), ferromagnetic fcc Co (lower in r²SCAN than its usual form) and ferromagnetic fcc Ni.", "r²SCAN puts the magnetic metals Cr, Fe and Co too low in energy beside many of their compounds, so one that has been made can seem unstable, most of all where that element is among its competing phases. In our tests, the formation energies of CoSb, Co₂P, Zr₂Co, HfCo₂, FeGe, FeSi and Cr₃Si lay about 0.1 to 0.2 eV per atom above measured ones, but those of Pt's alloys with Cr or Fe (CrPt₃, FePt, FePt₃ and Fe₃Pt) lay about as far below."], "caution": "Some of these results are doubtful; see the notes after them.", "structure": {"cell": {"a": 4.992, "b": 5.148, "c": 5.294, "alpha": 79.19, "beta": 75.91, "gamma": 84.65}, "sites": [["Zr", "2i", 0.1704, 0.2261, 0.0312], ["Zr", "2i", 0.2641, 0.6696, 0.3898], ["Co", "2i", 0.3666, 0.7139, 0.8666], ["Ni", "2i", 0.2556, 0.1196, 0.544]], "relaxed_in": "r²SCAN", "before_relaxation": {"source": "a calculated one from the Alexandria database", "space_group": "P-1", "cell": {"a": 5.003, "b": 5.241, "c": 5.304, "alpha": 78.47, "beta": 75.67, "gamma": 84.46}, "sites": [["Zr", "2i", 0.1668, 0.226, 0.0331], ["Zr", "2i", 0.2647, 0.666, 0.3895], ["Co", "2i", 0.369, 0.7081, 0.8658], ["Ni", "2i", 0.2537, 0.1141, 0.5473]]}}, "values": {"formation_energy_eV_per_atom": -0.283, "energy_above_hull_meV_per_atom": 103, "cohesive_energy_eV_per_atom": 5.47, "band_gap_eV": 0.0, "states_at_fermi_level_per_eV_per_atom": 0.7, "unenhanced_sommerfeld_coefficient_mJ_per_K2_per_mol_of_atoms": 1.64, "density_g_per_cm3": 7.7, "volume_Å3_per_atom": 16.18, "magnetic_order": "antiferromagnetic", "kind_of_order_is_decided_in_this_method": false, "net_moment_μB_per_formula_unit": 0.0, "dimensions_of_bonding": 3, "is_polar": false, "nearest_neighbours_Å": {"Co–Ni": 2.55, "Zr–Co": 2.56, "Zr–Ni": 2.59}, "neighbours": {"Zr1": "4 Co at 2.56 to 2.94 Å, 3 Ni (1 at 2.66, 1 at 2.80 and 1 at 3.10 Å) and 7 Zr at 3.12 to 3.41 Å", "Zr2": "4 Ni at 2.59 to 2.84 Å, 3 Co (1 at 2.66, 1 at 2.75 and 1 at 2.87 Å) and 7 Zr at 3.13 to 3.41 Å", "Co": "2 Ni at 2.55 and 2.57 Å, 7 Zr at 2.56 to 2.94 Å and 1 Co at 2.80 Å", "Ni": "2 Co at 2.55 and 2.57 Å, 7 Zr at 2.59 to 3.10 Å and 2 Ni at 2.61 and 3.10 Å"}, "lowest_mixture_of_other_formulas": [{"formula": "ZrCo", "space_group": "Pm-3m", "share_of_atoms": 0.5, "formation_energy_eV_per_atom": -0.318, "structure_is_from": "the Materials Project"}, {"formula": "ZrNi", "space_group": "Cmcm", "share_of_atoms": 0.5, "formation_energy_eV_per_atom": -0.456, "structure_is_from": "the Materials Project"}], "energy_above_that_mixture_meV_per_atom": 103}, "notes_on_the_results": {"notes": ["DFT reaches this structure both by itself and after a learned potential has taken the relaxation's first steps. No distortion of lower symmetry was looked for, except any that an order of spins or orbitals brings, so the crystal may be unstable against one.", "Another structure of this formula, one from the Materials Project in space group Amm2, lies 56 meV per atom below the crystal. That structure has a formation energy of −0.340 eV per atom and 16.4 Å³ per atom, and is listed with 4 atoms in its primitive cell. On its own mesh of k-points, that structure's gap is zero in r²SCAN.", "The magnetic order is undecided, since the lowest states are too close to rank with confidence. DFT often gives a metal weak moments that the real one lacks, so this one's may not be real."]}, "run_times": {"relaxation_and_ground_state": ["The learned potential PET-OMat, first guess at the structure, which DFT may not use (8 atoms): 10 s on 4 vCPUs (Intel Xeon).", "r²SCAN single point, 3 runs (8 atoms, 80 k-points, spin-polarised): 37 to 47 s each on 4 vCPUs (Intel Xeon), summing to 2.2 min.", "r²SCAN single point, 20 runs: from 10 s (8 atoms, 384 k-points, light settings) to 2.3 min (16 atoms, 192 k-points, spin-polarised, light settings) on 16 vCPUs (Intel Xeon), summing to 20 min.", "r²SCAN relaxation, 4 runs: from 8 s (8 atoms, 120 k-points, 5 steps) to 4.7 min (16 atoms, 384 k-points, spin-polarised, 8 steps) on 16 vCPUs (Intel Xeon), summing to 6.2 min.", "r²SCAN single point with band energies, 2 runs (16 atoms, 384 k-points, bands at 237 k-points, spin-polarised): 99 s to 1.8 min each on 16 vCPUs (Intel Xeon).", "Together these used 8.0 vCPU-hours."]}}